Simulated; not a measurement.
{"formula": "K3Re2OBr10", "space_group": "I422", "property": "band gap and magnetic moments under pressure", "method": {"name": "r²SCAN+rVV10, from cells of slightly less and more volume with the shape and atoms relaxed, at 0 K", "program": "dft", "known_error": "In our tests of r²SCAN on nine mostly stiff crystals without moments, the gap's dE/d ln V was on average 1.0 eV from the measured one and its dE/dP 7 meV per GPa, though a soft crystal's error per GPa can be many times that, and those tests say nothing of a magnet's slopes."}, "notes": ["The slopes leave out spin–orbit coupling, which can change them.", "The remaining notes are on the crystal's structure and ground state.", "Without a U, the gap in r²SCAN+rVV10 of a compound with moments on an open d shell can be several times too narrow.", "The magnetic orders were compared without spin–orbit coupling, which is strong on Re, and can change which is lowest.", "r²SCAN+rVV10 can choose the wrong magnetic order, or give one to a crystal that really has none."], "caution": "Some of these results are doubtful; see the notes after them.", "values": {"gap_slope_with_pressure_meV_per_GPa": -21.4, "gap_slope_with_log_volume_eV": 0.43, "least_direct_gap_slope_with_log_volume_eV": 0.18, "log_moment_slope_with_log_volume": 0.33, "hydrostatic_bulk_modulus_GPa": 19.9}, "structure": {"cell": {"a": 7.127, "c": 18.44}, "sites": [["K", "2a", 0, 0, 0], ["K", "4d", 0, 0.5, 0.25], ["Re", "4e", 0, 0, 0.4015], ["O", "2b", 0, 0, 0.5], ["Br", "4e", 0, 0, 0.2621], ["Br", "16k", 0.1822, 0.3005, 0.396]], "relaxed_in": "r²SCAN+rVV10", "starting_structure": "a calculated one, made by putting other elements into a structure from the Materials Project or the Crystallography Open Database and relaxing it with the learned potential PET-OMat"}, "ground_state": {"method": "r²SCAN+rVV10", "program": "dft", "energy_above_hull_meV_per_atom": 42, "band_gap_eV": 0.33, "band_gap_with_spin_orbit_eV": 0.3, "magnetic_order": "antiferromagnetic", "kind_of_order_is_decided_in_this_method": false}, "notes_on_the_results": {"notes": ["With 1% less and more volume (steps of 0.01 in ln V), and the shape and atoms relaxed, in the same magnetic order, the pressure changes by +0.21 and −0.19 GPa, which is a bulk modulus of 19.9 GPa. Each 1% of volume changes a by 0.38% and c by 0.24%.", "The r²SCAN+rVV10 gap changes by −4 meV when squeezed and by +4 meV when stretched, so dE/d ln V is 0.43 eV and dE/dP is −21.4 meV per GPa.", "The least direct gap changes by −2 meV when squeezed and by +2 meV when stretched, so its dE/d ln V is 0.18 eV and its dE/dP is −9.2 meV per GPa.", "The integral of the spin density's size, which is 0.22 μB per atom, changes by −0.33% when squeezed and by +0.34% when stretched, so d ln m/d ln V is 0.33.", "A slope of under 1 eV in the volume is within the method's error, so even its sign is unsure.", "The remaining notes are on the crystal's structure and ground state.", "The crystal's relaxation began in space group I4/mmm with 16 atoms in the primitive cell, and didn't keep that symmetry.", "The magnetic order is undecided, since the states that were compared may fill their orbitals differently.", "Against the structure on which the magnetic orders were first compared, the lowest one's relaxation strains the crystal by up to 4.0% and shifts atoms by up to 0.63 Å."]}, "run_times": {"this_property": ["r²SCAN+rVV10 relaxation in a fixed cell, 9 runs (32 atoms, 45 k-points, spin-polarised): from 56 s (1 step) to 2.9 min (6 steps) on 16 vCPUs, summing to 20 min.", "r²SCAN+rVV10 single point with band energies, 3 runs (32 atoms, 45 k-points, bands at 49 k-points, spin-polarised): 1.9 to 3.6 min each on 16 vCPUs, summing to 8.3 min.", "Together these used 7.6 vCPU-hours."]}}